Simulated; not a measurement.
{"formula": "LaPdPt2Ga2", "space_group": "Cmmm", "property": "relaxed structure and formation energy", "method": {"name": "r²SCAN", "program": "our DFT code", "known_error": "On alloys and other crystals with few anions or none in our tests, it missed measured formation enthalpies by 0.05 eV per atom and volumes by 1.5% on average. Its competing phases and elements may have used any of our builds. Put on one zero, their energies agreed within 0.13 meV per atom in nine of ten, but about one magnetic run in fifty ended in another state."}, "notes": ["A learned potential took the relaxation's first steps, and DFT finished it. No distortion of lower symmetry was looked for, except any that an order of spins or orbitals brings, so the crystal may be unstable against one.", "The values with spin–orbit coupling rest on a further run, with no atom moved. All the others leave it out. In our tests on six compounds, our DFT code and VASP differed by 0.01 eV per atom on average in the coupling's effect on the formation energy.", "The hull is built from a list of measured and predicted phases of these elements, in the same method. Most of those were relaxed by a learned potential and then loosely by DFT, which in a few left the potential's cell as it was.", "In our tests the cohesive energies of 22 transition metals missed by 0.4 eV per atom on average, and a compound carries its elements' errors in proportion.", "The states at the Fermi level are averaged over about 0.1 eV.", "The formation energy is relative to double hcp La, fcc Pd (ferromagnetic in r²SCAN, unlike the real metal; the moments lower that metal by about 10 meV per Pd atom), fcc Pt and α-Ga."], "values": {"formation_energy_eV_per_atom": -0.961, "energy_above_hull_meV_per_atom": 40, "cohesive_energy_eV_per_atom": 5.14, "band_gap_eV": 0.0, "states_at_fermi_level_per_eV_per_atom": 0.38, "unenhanced_sommerfeld_coefficient_mJ_per_K2_per_mol_of_atoms": 0.9, "density_g_per_cm3": 11.72, "volume_Å3_per_atom": 18.3, "magnetic_order": "none", "formation_energy_with_spin_orbit_eV_per_atom": -0.946, "band_gap_with_spin_orbit_eV": 0.0, "states_at_fermi_level_with_spin_orbit_per_eV_per_atom": 0.39, "dimensions_of_bonding": 3, "is_polar": false, "nearest_neighbours_Å": {"Pt–Ga": 2.57, "Pd–Ga": 2.58, "La–Ga": 3.25}, "neighbours": {"La": "6 Ga at 3.25 Å, 4 Pd at 3.45 Å, 8 Pt at 3.45 Å and 2 La at 3.99 Å", "Pd": "4 Ga at 2.58 Å, 4 Pt at 2.82 Å and 4 La at 3.45 Å [icosahedron]", "Pt": "4 Ga at 2.57 Å, 2 Pt at 2.81 Å, 2 Pd at 2.82 Å and 4 La at 3.45 Å [icosahedron]", "Ga": "4 Pt at 2.57 Å, 2 Pd at 2.58 Å, 3 Ga (2 at 3.24 and 1 at 3.27 Å) and 3 La at 3.25 Å"}, "shortest_distances_of_other_pairs_Å": {"Pd–Pd": 3.99}, "lowest_mixture_of_other_formulas": [{"formula": "LaPt2Ga2", "space_group": "P4/nmm", "share_of_atoms": 0.417, "formation_energy_eV_per_atom": -1.074, "structure_is_by_analogy": true}, {"formula": "LaPt2Ga", "space_group": "Pnma", "share_of_atoms": 0.333, "formation_energy_eV_per_atom": -1.121, "structure_is_from": "Alexandria"}, {"formula": "Pd2Ga", "space_group": "Pnma", "share_of_atoms": 0.25, "formation_energy_eV_per_atom": -0.645, "structure_is_from": "the Materials Project"}], "energy_above_that_mixture_meV_per_atom": 21}, "structure": {"cell": {"a": 5.626, "b": 9.774, "c": 3.994}, "sites": [["La", "2a", 0, 0, 0], ["Pd", "2c", 0.5, 0, 0.5], ["Pt", "4f", 0.25, 0.25, 0.5], ["Ga", "4i", 0, 0.3326, 0]], "relaxed_in": "r²SCAN", "before_relaxation": {"source": "a calculated one from the Open Quantum Materials Database", "space_group": "Cmmm", "cell": {"a": 5.651, "b": 9.793, "c": 4.052}, "sites": [["La", "2a", 0, 0, 0], ["Pd", "2c", 0.5, 0, 0.5], ["Pt", "4f", 0.25, 0.25, 0.5], ["Ga", "4i", 0, 0.3333, 0]]}}, "notes_on_the_results": {"notes": ["The crystal lies 40 meV per atom above another structure of this formula, one from Alexandria in space group P-3m1. That structure has a formation energy of −1.002 eV per atom and 18.8 Å³ per atom, and is listed with 6 atoms in its primitive cell. On its own mesh of k-points, that structure's gap is zero in r²SCAN.", "No lower state came from starting with parallel or opposed spins."]}, "run_times": {"relaxation_and_ground_state": ["The learned potential PET-MAD, first guess at the structure, which DFT may not use (6 atoms): 12 s on 4 vCPUs (AMD EPYC).", "Our DFT code, r²SCAN single point, 11 runs: from 9 s (6 atoms, 320 k-points, light settings) to 30 s (12 atoms, 160 k-points, spin-polarised, light settings) on 4 vCPUs (Intel Xeon), summing to 2.9 min.", "Our DFT code, r²SCAN single point, 2 runs (12 atoms, spin-polarised, light settings): 7 s (168 k-points) and 8 s (150 k-points) on 16 vCPUs (AMD EPYC).", "Our DFT code, r²SCAN relaxation (6 atoms, 360 k-points, 5 steps): 20 s on 4 vCPUs (Intel Xeon).", "Our DFT code, r²SCAN single point with band energies (6 atoms, 420 k-points, bands at 326 k-points): 6 s on 16 vCPUs (AMD EPYC).", "Our DFT code, r²SCAN single point with density of states (6 atoms, 150 k-points, 1,200-point k-mesh for the density of states): 37 s on 4 vCPUs (Intel Xeon).", "Our DFT code, r²SCAN+SOC single point with density of states (6 atoms, 150 k-points, 1,200-point k-mesh for the density of states): 12 s on 16 vCPUs (AMD EPYC).", "Together these used 25 vCPU-minutes."]}}